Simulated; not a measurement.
{"formula": "Cs2AgInBr6", "space_group": "Fm-3m", "property": "refractive index and optical absorption", "method": {"name": "r²SCAN+rVV10 by independent particles, moved to HSE06's gap, without excitons, local fields, phonons or spin–orbit coupling", "program": "dft", "known_error": "In our tests on 54 crystals with direct gaps over 1.2 eV, it missed the refractive index measured below the gap by 3% on average, while Abbe numbers were about a quarter too high, and absorption near the edge was often only half the measured."}, "notes": ["The onsets share the error of HSE06's gap. In our tests on 80 compounds of Cu or Ag, HSE06 missed the measured gap by 0.35 eV on average, and was usually too narrow.", "The remaining notes are on the crystal's structure and ground state.", "r²SCAN+rVV10 puts Cu's and Ag's filled d levels too high, so such a compound's gap is typically 1 to 2 eV too narrow, and can close."], "caution": "Some of these results are doubtful; see the notes after them.", "values": {"refractive_index_at_long_wavelengths": 2.02, "electronic_permittivity": 4.06, "refractive_index_at_589_nm": 2.16, "abbe_number": null, "onset_of_direct_absorption_at_1_per_μm_eV": 2.24, "onset_above_band_gap_eV": 0.96, "onset_of_direct_absorption_at_10_per_μm_eV": 3.27, "direct_absorption_at_589_nm_per_μm": 0.79, "efficiency_of_an_ideal_solar_cell_0.5_μm_thick_by_direct_absorption_percent": 14.8}, "structure": {"cell": {"a": 10.959}, "sites": [["Cs", "8c", 0.25, 0.25, 0.25], ["Ag", "4a", 0, 0, 0], ["In", "4b", 0.5, 0.5, 0.5], ["Br", "24e", 0.255, 0, 0]], "relaxed_in": "r²SCAN+rVV10", "starting_structure": "a calculated one from the Materials Project"}, "ground_state": {"method": "r²SCAN+rVV10", "program": "dft", "energy_above_hull_meV_per_atom": 0, "magnetic_order": "none"}, "notes_on_the_results": {"notes": ["Every transition is moved up by 0.59 eV, which makes the least direct gap 1.28 eV, as in HSE06. That is also its band gap.", "The transition across r²SCAN+rVV10's least direct gap, at Γ, is forbidden or nearly so: its Kane energy 2|p|²/m is under 0.01 eV. The first transition at that point whose mean Kane energy is 1 eV or more lies 1.06 eV higher.", "Direct absorption that is under 1 per μm, but can still matter in a thick piece, begins at the least direct gap of 1.28 eV.", "Up to 8 eV, the mean ε₂, smoothed by 0.1 eV, has peaks of 2.4 at 3.8 eV and 3.4 at 5.7 eV.", "Light of 589 nm lies above the direct gap, so the index there is the real part of a complex one, which we haven't tested and which can change fast with the wavelength. The index rises by 0.1127 from 656 to 486 nm, for an Abbe number of 10.3, which doesn't count, since the crystal absorbs at or near those wavelengths.", "Sunlight (AM1.5G) offers 36.2 mA/cm² above the band gap of 1.28 eV, of which a film 500 nm thick on a mirror, with no reflection at its front, absorbs 16.6. With only the radiative loss of a perfect absorber with that gap, a film's efficiency would be 14.8%."]}, "run_times": {"this_property": ["HSE06 single point (10 atoms, 4×4×4 k-mesh): 24 s on 16 vCPUs (Intel Xeon).", "r²SCAN+rVV10 single point with independent-particle optics (10 atoms, 5×5×5 k-mesh, 103 bands, k·p interpolation between the k-points): 34 s on 4 vCPUs (Intel Xeon).", "r²SCAN+rVV10 single point with independent-particle optics (10 atoms, 5×5×5 k-mesh, 1 k-point for the optics, 17 empty bands): 30 s on 4 vCPUs (Intel Xeon).", "Together these used 11 vCPU-minutes."]}}